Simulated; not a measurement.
{"formula": "Ba2HgB2S6", "space_group": "C2/m", "property": "spin–orbit splittings at the band edges", "method": {"name": "r²SCAN with spin–orbit coupling", "program": "dft", "known_error": "In our tests on 11 semiconductors with no atom heavier than tellurium, r²SCAN's split-off energies were typically 5% under the measured ones (in Carrier and Wei, arXiv:cond-mat/0403409), while its gaps are usually too narrow, and its spin splittings have had only one test against measurement (Sakano et al., arXiv:1205.3005)."}, "notes": ["The bands, and so the gap, were made self-consistent with spin–orbit coupling, with no atom moved.", "The crystal has an inversion, which with time reversal keeps every level twofold, so no band's spins are split.", "Coordinates of k are in the reciprocal axes of the conventional cell."], "caution": "The crystal's structure or ground state is in some doubt; see the notes after the results.", "values": {"r²SCAN_gap_without_the_coupling_eV": 0.63, "r²SCAN_gap_with_the_coupling_eV": 0.61, "valence_top_at": "zone-boundary point k = (1, 0, 0)", "conduction_bottom_at": "near k = (0.37, 0, −0.25)", "valence_spin_splitting_meV": 0, "valence_spin_splitting_coefficient_α_eV_Å": 0, "conduction_spin_splitting_meV": 0, "conduction_spin_splitting_coefficient_α_eV_Å": 0}, "structure": {"cell": {"a": 11.728, "b": 6.459, "c": 7.663, "beta": 114.81}, "sites": [["Ba", "4i", 0.197, 0, 0.7071], ["Hg", "2a", 0, 0, 0], ["B", "4i", 0.4658, 0, 0.2434], ["S", "4i", 0.2991, 0, 0.1683], ["S", "8j", 0.057, 0.2588, 0.2928]], "relaxed_in": "r²SCAN", "starting_structure": "a calculated one from the Alexandria database"}, "ground_state": {"method": "r²SCAN", "program": "dft", "energy_above_hull_meV_per_atom": 55, "magnetic_order": "none"}, "notes_on_the_results": {"notes": ["Without the coupling, neither edge is a threefold level that lies clear of the other bands, so no split-off energy is given.", "The remaining notes are on the crystal's structure and ground state.", "Without spin–orbit coupling, a narrow gap in r²SCAN of a compound of Sb, Te, Hg or Tl can be too wide as well as too narrow."]}, "run_times": {"this_property": ["r²SCAN+SOC single point with band energies (11 atoms, 60 k-points, with a search for the band edges over many further k-points): 32 s on 16 vCPUs (Intel Xeon)."]}}